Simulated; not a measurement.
{"formula": "TaVO5", "space_group": "Pnma", "property": "Seebeck coefficient against doping and temperature", "of": {"carriers": "electrons"}, "method": {"name": "Boltzmann equation at a constant relaxation time, on HSE06's bands with spin–orbit coupling, as our own script fitted them to its levels and r²SCAN's", "program": "The DFT code and BoltzTraP2 26.3.1", "known_error": "In our only tests with gaps over 1 eV in r²SCAN, on three oxides and TiCoSb, whose gaps reach 2.2 eV, it fell short of all 14 measured coefficients, typically by a third. Our checks add no k-points between the lines that a note describes, so a value can occasionally be off by several times what they show, above all where many bands cross near an edge, as in a supercell."}, "notes": ["Each mass is that of one parabolic band with as many electrons and the same conductivity or Seebeck coefficient.", "The values without an axis are for grains of all orientations side by side.", "While one sign of carrier conducts, the coefficient depends on how the relaxation time changes with energy, and not on its length. The second set of values has scattering in proportion to the density of states, which in doped crystals missed measurements by more, nearly always falling short, and sometimes had the wrong sign.", "Doping only moves the Fermi level in the static crystal's bands, which is crude at 10²¹ per cm³. Phonon drag and polarons are left out, and whether the crystal can be so doped or so heated isn't calculated.", "The remaining notes are on the crystal's structure and ground state.", "In our tests on thirteen oxides of pentavalent V, the gap in r²SCAN was from 13% narrower than the measured one to 30% wider, and more often wider."], "structure": {"cell": {"a": 11.895, "b": 5.55, "c": 6.974}, "sites": [["Ta", "4c", 0.0586, 0.25, 0.1573], ["V", "4c", 0.3456, 0.25, 0.9702], ["O", "4a", 0, 0, 0], ["O", "4c", 0.2046, 0.25, 0.0275], ["O", "4c", 0.423, 0.25, 0.1771], ["O", "8d", 0.1237, -0.0005, 0.342]], "relaxed_in": "r²SCAN", "starting_structure": "a measured one from the Crystallography Open Database"}, "values": {"net_doping_per_cm3": [1e+18, 1e+19, 1e+20, 1e+21], "seebeck_coefficient_microvolt_per_K": {"300 K": [-452, -259, -106, -27], "600 K": [-562, -366, -188, -64], "900 K": [-632, -435, -246, -100]}, "seebeck_coefficient_with_scattering_by_density_of_states_microvolt_per_K": {"300 K": [-399, -207, -50, 11], "600 K": [-486, -290, -109, 7], "900 K": [-545, -348, -159, -12]}, "seebeck_coefficient_by_axis_microvolt_per_K": {"a": {"300 K": [-453, -260, -106, -12], "600 K": [-559, -362, -182, -43], "900 K": [-621, -423, -233, -78]}, "b": {"300 K": [-454, -261, -112, -45], "600 K": [-576, -380, -205, -92], "900 K": [-659, -462, -275, -131]}, "c": {"300 K": [-451, -258, -103, -24], "600 K": [-557, -360, -181, -53], "900 K": [-622, -425, -236, -87]}}, "conductivity_over_relaxation_time_1e18_per_ohm_m_s": {"300 K": [0.039, 0.38, 3.6, 24], "600 K": [0.035, 0.35, 3.3, 21], "900 K": [0.029, 0.29, 2.7, 19]}, "conductivity_over_relaxation_time_by_axis_1e18_per_ohm_m_s": {"a": {"300 K": [0.041, 0.41, 3.8, 22], "600 K": [0.036, 0.36, 3.4, 19], "900 K": [0.029, 0.29, 2.7, 16]}, "b": {"300 K": [0.029, 0.28, 2.7, 24], "600 K": [0.027, 0.27, 2.6, 22], "900 K": [0.025, 0.25, 2.4, 20]}, "c": {"300 K": [0.047, 0.46, 4.3, 25], "600 K": [0.041, 0.41, 3.8, 22], "900 K": [0.033, 0.33, 3.1, 19]}}, "fermi_level_above_the_conduction_band_bottom_eV": {"300 K": [-0.07, 0.0, 0.1, 0.32], "600 K": [-0.2, -0.08, 0.06, 0.3], "900 K": [-0.37, -0.19, 0.0, 0.26]}, "conductivity_mass_in_electron_masses": {"300 K": [0.73, 0.73, 0.78, 1.2], "600 K": [0.81, 0.82, 0.86, 1.3], "900 K": [0.97, 0.98, 1.0, 1.5]}, "seebeck_mass_in_electron_masses": {"300 K": [0.73, 0.73, 0.83, 0.91], "600 K": [0.85, 0.86, 0.93, 1.1], "900 K": [0.98, 0.98, 1.0, 1.2]}, "highest_power_factor_over_relaxation_time_1e10_W_per_m_K2_s": {"300 K": 4.6, "600 K": 13, "900 K": 21}, "doping_at_that_power_factor_per_cm3": {"300 K": 3e+20, "600 K": 3e+20, "900 K": 4e+20}, "seebeck_coefficient_at_that_power_factor_microvolt_per_K": {"300 K": -74, "600 K": -129, "900 K": -150}, "with_a_coefficient_of_at_least_100_microvolt_per_K": {"highest_power_factor_over_relaxation_time_1e10_W_per_m_K2_s": {"300 K": 4.2}, "doping_at_that_power_factor_per_cm3": {"300 K": 1e+20}, "seebeck_coefficient_at_that_power_factor_microvolt_per_K": {"300 K": -100}}, "gap_of_these_bands_eV": 3.54}, "ground_state": {"method": "r²SCAN", "program": "dft", "energy_above_hull_meV_per_atom": 0, "magnetic_order": "none"}, "notes_on_the_results": {"notes": ["The bands are r²SCAN's, corrected by a fit to HSE06's own levels at 35 k-points. Near the edges the fit misses a point that is left out of it by about 2 meV, on average.", "The bands have a gap of 3.54 eV, against a gap of 2.55 eV in r²SCAN with spin–orbit coupling.", "Within 0.3 eV of their bottom, the conduction bands have minima at Γ (one valley) and at Γ (one valley, 0.13 eV higher).", "The sums count the calculated bands' states within 1.2 eV of the band edges, with BoltzTraP2's limit on the Fermi function's argument (fd._FD_XMAX) set to 60. For the second set, our script finds the mean squared velocity at each energy in bins of 0.005 meV, on up to eight randomly shifted k-meshes.", "BoltzTraP2 interpolated the bands from 378 k-points that symmetry leaves distinct, and misses further points near the edges by about 2 meV. The crystal's lattice planes lie up to 11.9 Å apart, so each k-point near a band edge was put on a line of 16 across the zone, at right angles to those planes. As a check, the sums were repeated with lines of half as many, and with a Fourier series that is smoother from one line to the next, each time with other random shifts. That changes the given tables of Seebeck coefficients and conductivities by 4% or less, with a coefficient's size taken as at least 86 μV/K and at most 500.", "The highest power factor is sought among the dopings of 10¹⁷ to 10²¹ per cm³ that give the coefficient the carriers' own sign, and leave the Fermi level within 0.5 eV of the gap. At 300 K its coefficient is under 100 μV/K in size, so the carriers' own conduction of heat would leave a poor thermoelectric."]}, "run_times": {"this_property": ["r²SCAN+SOC single point with band energies, 10 runs (28 atoms, 24 k-points): from 24 s (bands at 5 k-points) to 3.2 min (bands at 59 k-points) on 16 vCPUs, summing to 15 min.", "Gaussian-process model of a hybrid's correction to the bands, 3 runs: 2 s each on 4 vCPUs (AMD EPYC), summing to 6 s.", "HSE06+SOC single point with band energies, 4 runs (28 atoms, 8 k-points, light settings): from 1.9 min (bands at 6 k-points) to 2.9 min (bands at 9 k-points) on 32 vCPUs (AMD EPYC), summing to 9.1 min.", "BoltzTraP2, band interpolation and Boltzmann transport, 3 runs (28 atoms, 21 bands): from 23 s (205 irreducible k-points) to 32 s (378 irreducible k-points) on 4 vCPUs (AMD EPYC), summing to 85 s.", "BoltzTraP2, band interpolation and search for valleys (28 atoms, 21 bands, 89 irreducible k-points): 3 s on 4 vCPUs (AMD EPYC).", "Together these used 8.9 vCPU-hours."]}}